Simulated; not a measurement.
{"formula": "MgCoCrS4", "space_group": "Imma", "property": "altermagnetism and spin splitting", "method": {"name": "r²SCAN", "program": "dft", "known_error": "Its classing of a given order agreed with a second analysis for all 137 antiferromagnets in our tests, so it is as sure as the calculated order and structure."}, "notes": ["The remaining notes are on the crystal's structure and ground state.", "r²SCAN can choose the wrong magnetic order, or give one to a crystal that really has none."], "caution": "The crystal's structure or ground state is in some doubt; see the notes after the results.", "values": {"is_altermagnet": false, "largest_spin_moment_within_a_sphere_μB": 2.73, "best_other_order_less_best_altermagnet_meV_per_magnetic_atom": -31}, "structure": {"cell": {"a": 7.029, "b": 7.069, "c": 9.991}, "sites": [["Mg", "4e", 0, 0.25, 0.6246], ["Co", "4c", 0.25, 0.25, 0.25], ["Cr", "4a", 0, 0, 0], ["S", "8h", 0, 0.0373, 0.2403], ["S", "8i", 0.2283, 0.25, 0.0202]], "relaxed_in": "r²SCAN", "starting_structure": "a calculated one from the Materials Project"}, "ground_state": {"method": "r²SCAN", "program": "dft", "energy_above_hull_meV_per_atom": 62, "magnetic_order": "antiferromagnetic"}, "notes_on_the_results": {"notes": ["In the calculated order, spins are parallel out to 3.53 Å, and opposed in all of the Cr–Cr pairs at 6.11 Å and in none at 7.03 Å. The real crystal's pattern can be another.", "It isn't an altermagnet, since a translation takes one spin's atoms to the other's, which makes the two spins' bands the same at every k-point. Of the orders that were searched, the best altermagnet lies 31 meV per Cr higher. That compares the best order of each sort on the structure and k-points of the search's rougher runs, and so leaves out what each gains by relaxing.", "The remaining notes are on the crystal's structure and ground state.", "Without a U, the gap in r²SCAN of a compound with moments on an open d shell can be several times too narrow."]}}